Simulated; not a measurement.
{"material": "amorphous Si₂Ta₂O₉ on 4H-SiC", "family": "amorphous insulators on GaN and silicon carbide", "design": {"channel": "4H-SiC", "host": "Ta", "guest": "Si", "share": 0.5, "nitrogen": 0}, "what": "one periodic stack of amorphous Si₂Ta₂O₉ and 4H-SiC(0001), with two interfaces", "formula": "Ta16C120H24O84Si136", "method": "Quenched from the melt with the learned potential PET-MAD, and partly relaxed in r²SCAN with the channel's inner planes held. The barriers use this stack's line-up, HSE06 edges for the channel, and dielectric-dependent PBE0 edges for the vibrating glass. The channel is two mirrored halves, whose backs are capped with hydrogen and face each other across a gap.", "check_against_measurements": {"summary": "Barriers for holes were compared with 18 photoemission values from three groups, mostly of simple oxides on GaN. A change of insulator within one group's values was 0.63 eV off, against 1.03 eV for predicting no change, but among the metal oxides alone it was hardly better than predicting no change. Barriers for electrons failed the same check (1.6 eV off, no better than no change), and oxynitrides, the interface's own dipole and the other properties are unchecked.", "properties": {"barrier for holes": {"bar": "missed, with an error in a change of 0.63 eV, where 0.5 was allowed and predicting no change gives 1.03", "least_change_taken_as_resolved": "0.65 eV"}}, "failed": {"barrier for electrons": "an error in a change of 1.63 eV, against a bar of 0.50 and 1.60 for predicting no change"}}, "known_limit": "Against 12 measured cases on GaN and SiC, ten of this method's conduction edges were within about 0.8 eV, as often high as low. MgO's was about 3 eV too low, and that of an oxide of Al and Ti 1.5 eV too high. So a change in the barrier for electrons between insulators was no better than predicting none.", "caveats": ["By our own rule, a cell is partly crystallised if its cations' strongest Bragg peak is over half a perfect crystal's. Glassy ones have 0.15 to 0.4 of it, and some lie between.", "The hybrid's gaps of these glasses can miss those of real films by about 2 eV either way. Silica's is 9.9 eV against a measured 8.9 (Afanas'ev and Stesmans, 2000), and MgO's barriers on GaN are 2.3 eV for holes and 0.1 for electrons, against a measured 1.2 and 2.8 (Supardan and colleagues, 2019)."], "against_photoemission": "This very pair wasn't compared. In the check's SiO₂ on 4H-SiC, the insulator's conduction edge over the channel's valence edge is 0.13 eV above one group's measured value, and the barrier for holes is 0.88 eV above one group's measured value. This design may miss by another amount.", "quench_ps": 13.8, "partly_crystallised": false, "strongest_bragg_peak_of_the_cations": 0.244, "barriers_ev": {"electrons": 1.273, "holes": 2.346}, "r2scan_gap_at_one_k_point_ev": 2.605, "largest_force_left_ev_angstrom": 0.06, "structure_from_learned_potential": {"lattice_angstrom": [[9.228, 5.328, 0.0], [-9.228, 5.328, 0.0], [0.0, 0.0, 46.751]], "sites_fractional": [["Si", 0.9956, 0.5041, 0.5857], ["Si", 0.1669, 0.8369, 0.5843], ["Si", 0.9983, 0.0009, 0.5842], ["Si", 0.158, 0.3286, 0.5897], ["Si", 0.3334, 0.6693, 0.584], ["Si", 0.3302, 0.1676, 0.5842], ["Si", 0.498, 0.503, 0.5862], ["Si", 0.6688, 0.8346, 0.5863], ["Si", 0.4962, 0.0014, 0.5844], ["Si", 0.6609, 0.3406, 0.5893], ["Si", 0.8266, 0.6669, 0.5865], ["Si", 0.8222, 0.1623, 0.5874], ["C", 0.1648, 0.6683, 0.572], ["C", 0.3307, 0.0014, 0.5705], ["C", 0.1643, 0.1701, 0.5728], ["C", 0.3264, 0.4968, 0.5741], ["C", 0.5014, 0.8357, 0.5726], ["C", 0.4968, 0.3355, 0.5728], ["C", 0.6637, 0.6674, 0.5718], ["C", 0.8317, 0.0029, 0.5721], ["C", 0.6625, 0.172, 0.5737], ["C", 0.8287, 0.5011, 0.5734], ["C", 0.9969, 0.8314, 0.5726], ["C", 0.9943, 0.3327, 0.5752], ["Si", 0.1662, 0.667, 0.5318], ["Si", 0.3329, 0.0002, 0.5313], ["Si", 0.1664, 0.1682, 0.5323], ["Si", 0.3315, 0.4983, 0.5329], ["Si", 0.5008, 0.8338, 0.5322], ["Si", 0.5002, 0.3338, 0.5325], ["Si", 0.6663, 0.6668, 0.5322], ["Si", 0.8328, 0.0006, 0.5322], ["Si", 0.6662, 0.1685, 0.5329], ["Si", 0.8319, 0.4998, 0.5328], ["Si", 0.999, 0.8324, 0.5322], ["Si", 0.9991, 0.3328, 0.5333], ["C", 0.1667, 0.5, 0.519], ["C", 0.3333, 0.8333, 0.519], ["C", 0.1667, 1.0, 0.519], ["C", 0.3333, 0.3333, 0.519], ["C", 0.5, 0.6667, 0.519], ["C", 0.5, 0.1667, 0.519], ["C", 0.6667, 0.5, 0.519], ["C", 0.8333, 0.8333, 0.519], ["C", 0.6667, 1.0, 0.519], ["C", 0.8333, 0.3333, 0.519], ["C", 0.0, 0.6667, 0.519], ["C", 0.0, 0.1667, 0.519], ["Si", 0.1667, 0.5, 0.4785], ["Si", 0.3333, 0.8333, 0.4785], ["Si", 0.1667, 1.0, 0.4785], ["Si", 0.3333, 0.3333, 0.4785], ["Si", 0.5, 0.6667, 0.4785], ["Si", 0.5, 0.1667, 0.4785], ["Si", 0.6667, 0.5, 0.4785], ["Si", 0.8333, 0.8333, 0.4785], ["Si", 0.6667, 1.0, 0.4785], ["Si", 0.8333, 0.3333, 0.4785], ["Si", 0.0, 0.6667, 0.4785], ["Si", 0.0, 0.1667, 0.4785], ["C", 0.1667, 0.6667, 0.465], ["C", 0.3333, 0.0, 0.465], ["C", 0.1667, 0.1667, 0.465], ["C", 0.3333, 0.5, 0.465], ["C", 0.5, 0.8333, 0.465], ["C", 0.5, 0.3333, 0.465], ["C", 0.6667, 0.6667, 0.465], ["C", 0.8333, 0.0, 0.465], ["C", 0.6667, 0.1667, 0.465], ["C", 0.8333, 0.5, 0.465], ["C", 0.0, 0.8333, 0.465], ["C", 0.0, 0.3333, 0.465], ["Si", 0.1667, 0.6667, 0.4246], ["Si", 0.3333, 0.0, 0.4246], ["Si", 0.1667, 0.1667, 0.4246], ["Si", 0.3333, 0.5, 0.4246], ["Si", 0.5, 0.8333, 0.4246], ["Si", 0.5, 0.3333, 0.4246], ["Si", 0.6667, 0.6667, 0.4246], ["Si", 0.8333, 0.0, 0.4246], ["Si", 0.6667, 0.1667, 0.4246], ["Si", 0.8333, 0.5, 0.4246], ["Si", 0.0, 0.8333, 0.4246], ["Si", 0.0, 0.3333, 0.4246], ["C", 1.0, 0.5, 0.4113], ["C", 0.1667, 0.8333, 0.4113], ["C", 0.0, 0.0, 0.4113], ["C", 0.1667, 0.3333, 0.4113], ["C", 0.3333, 0.6667, 0.4113], ["C", 0.3333, 0.1667, 0.4113], ["C", 0.5, 0.5, 0.4113], ["C", 0.6667, 0.8333, 0.4113], ["C", 0.5, 1.0, 0.4113], ["C", 0.6667, 0.3333, 0.4113], ["C", 0.8333, 0.6667, 0.4113], ["C", 0.8333, 0.1667, 0.4113], ["Si", 1.0, 0.5, 0.3707], ["Si", 0.1667, 0.8333, 0.3707], ["Si", 0.0, 0.0, 0.3707], ["Si", 0.1667, 0.3333, 0.3707], ["Si", 0.3333, 0.6667, 0.3707], ["Si", 0.3333, 0.1667, 0.3707], ["Si", 0.5, 0.5, 0.3707], ["Si", 0.6667, 0.8333, 0.3707], ["Si", 0.5, 1.0, 0.3707], ["Si", 0.6667, 0.3333, 0.3707], ["Si", 0.8333, 0.6667, 0.3707], ["Si", 0.8333, 0.1667, 0.3707], ["C", 0.1667, 0.6667, 0.3573], ["C", 0.3333, 0.0, 0.3573], ["C", 0.1667, 0.1667, 0.3573], ["C", 0.3333, 0.5, 0.3573], ["C", 0.5, 0.8333, 0.3573], ["C", 0.5, 0.3333, 0.3573], ["C", 0.6667, 0.6667, 0.3573], ["C", 0.8333, 0.0, 0.3573], ["C", 0.6667, 0.1667, 0.3573], ["C", 0.8333, 0.5, 0.3573], ["C", 0.0, 0.8333, 0.3573], ["C", 0.0, 0.3333, 0.3573], ["H", 0.1667, 0.6667, 0.3344], ["H", 0.3333, 0.0, 0.3344], ["H", 0.1667, 0.1667, 0.3344], ["H", 0.3333, 0.5, 0.3344], ["H", 0.5, 0.8333, 0.3344], ["H", 0.5, 0.3333, 0.3344], ["H", 0.6667, 0.6667, 0.3344], ["H", 0.8333, 0.0, 0.3344], ["H", 0.6667, 0.1667, 0.3344], ["H", 0.8333, 0.5, 0.3344], ["H", 0.0, 0.8333, 0.3344], ["H", 0.0, 0.3333, 0.3344], ["Si", 0.0086, 0.5047, 0.9979], ["Si", 0.1661, 0.8355, 0.9992], ["Si", 0.0021, 0.9992, 0.0011], ["Si", 0.168, 0.3395, 0.0013], ["Si", 0.3341, 0.6689, 0.0001], ["Si", 0.3408, 0.1844, 0.9966], ["Si", 0.5027, 0.5082, 0.0023], ["Si", 0.6668, 0.8413, 0.9996], ["Si", 0.5067, 0.0087, 0.0003], ["Si", 0.6772, 0.3391, 0.9993], ["Si", 0.834, 0.6661, 0.9992], ["Si", 0.8441, 0.1707, 0.0007], ["C", 0.1696, 0.6716, 0.0131], ["C", 0.3361, 0.0093, 0.0103], ["C", 0.1699, 0.1703, 0.0123], ["C", 0.3349, 0.5041, 0.015], ["C", 0.5006, 0.8378, 0.0132], ["C", 0.508, 0.3397, 0.0127], ["C", 0.6714, 0.6751, 0.0128], ["C", 0.8358, 0.001, 0.014], ["C", 0.6745, 0.1725, 0.0132], ["C", 0.8401, 0.5041, 0.0126], ["C", 0.0001, 0.8327, 0.0137], ["C", 0.0028, 0.3391, 0.0142], ["Si", 0.1667, 0.6672, 0.0535], ["Si", 0.3335, 0.0021, 0.0527], ["Si", 0.1677, 0.1672, 0.0534], ["Si", 0.3332, 0.5008, 0.0545], ["Si", 0.4999, 0.8338, 0.0538], ["Si", 0.5011, 0.3336, 0.0535], ["Si", 0.6681, 0.6688, 0.0537], ["Si", 0.8335, 0.9998, 0.0541], ["Si", 0.6684, 0.1681, 0.0537], ["Si", 0.8349, 0.5007, 0.0534], ["Si", 0.9996, 0.8325, 0.0539], ["Si", 0.0003, 0.3347, 0.054], ["C", 0.1667, 0.5, 0.0672], ["C", 0.3333, 0.8333, 0.0672], ["C", 0.1667, 1.0, 0.0672], ["C", 0.3333, 0.3333, 0.0672], ["C", 0.5, 0.6667, 0.0672], ["C", 0.5, 0.1667, 0.0672], ["C", 0.6667, 0.5, 0.0672], ["C", 0.8333, 0.8333, 0.0672], ["C", 0.6667, 1.0, 0.0672], ["C", 0.8333, 0.3333, 0.0672], ["C", 0.0, 0.6667, 0.0672], ["C", 0.0, 0.1667, 0.0672], ["Si", 0.1667, 0.5, 0.1077], ["Si", 0.3333, 0.8333, 0.1077], ["Si", 0.1667, 1.0, 0.1077], ["Si", 0.3333, 0.3333, 0.1077], ["Si", 0.5, 0.6667, 0.1077], ["Si", 0.5, 0.1667, 0.1077], ["Si", 0.6667, 0.5, 0.1077], ["Si", 0.8333, 0.8333, 0.1077], ["Si", 0.6667, 1.0, 0.1077], ["Si", 0.8333, 0.3333, 0.1077], ["Si", 0.0, 0.6667, 0.1077], ["Si", 0.0, 0.1667, 0.1077], ["C", 0.1667, 0.6667, 0.1212], ["C", 0.3333, 0.0, 0.1212], ["C", 0.1667, 0.1667, 0.1212], ["C", 0.3333, 0.5, 0.1212], ["C", 0.5, 0.8333, 0.1212], ["C", 0.5, 0.3333, 0.1212], ["C", 0.6667, 0.6667, 0.1212], ["C", 0.8333, 0.0, 0.1212], ["C", 0.6667, 0.1667, 0.1212], ["C", 0.8333, 0.5, 0.1212], ["C", 0.0, 0.8333, 0.1212], ["C", 0.0, 0.3333, 0.1212], ["Si", 0.1667, 0.6667, 0.1616], ["Si", 0.3333, 0.0, 0.1616], ["Si", 0.1667, 0.1667, 0.1616], ["Si", 0.3333, 0.5, 0.1616], ["Si", 0.5, 0.8333, 0.1616], ["Si", 0.5, 0.3333, 0.1616], ["Si", 0.6667, 0.6667, 0.1616], ["Si", 0.8333, 0.0, 0.1616], ["Si", 0.6667, 0.1667, 0.1616], ["Si", 0.8333, 0.5, 0.1616], ["Si", 0.0, 0.8333, 0.1616], ["Si", 0.0, 0.3333, 0.1616], ["C", 1.0, 0.5, 0.1749], ["C", 0.1667, 0.8333, 0.1749], ["C", 0.0, 0.0, 0.1749], ["C", 0.1667, 0.3333, 0.1749], ["C", 0.3333, 0.6667, 0.1749], ["C", 0.3333, 0.1667, 0.1749], ["C", 0.5, 0.5, 0.1749], ["C", 0.6667, 0.8333, 0.1749], ["C", 0.5, 1.0, 0.1749], ["C", 0.6667, 0.3333, 0.1749], ["C", 0.8333, 0.6667, 0.1749], ["C", 0.8333, 0.1667, 0.1749], ["Si", 1.0, 0.5, 0.2154], ["Si", 0.1667, 0.8333, 0.2154], ["Si", 0.0, 0.0, 0.2154], ["Si", 0.1667, 0.3333, 0.2154], ["Si", 0.3333, 0.6667, 0.2154], ["Si", 0.3333, 0.1667, 0.2154], ["Si", 0.5, 0.5, 0.2154], ["Si", 0.6667, 0.8333, 0.2154], ["Si", 0.5, 1.0, 0.2154], ["Si", 0.6667, 0.3333, 0.2154], ["Si", 0.8333, 0.6667, 0.2154], ["Si", 0.8333, 0.1667, 0.2154], ["C", 0.1667, 0.6667, 0.2289], ["C", 0.3333, 0.0, 0.2289], ["C", 0.1667, 0.1667, 0.2289], ["C", 0.3333, 0.5, 0.2289], ["C", 0.5, 0.8333, 0.2289], ["C", 0.5, 0.3333, 0.2289], ["C", 0.6667, 0.6667, 0.2289], ["C", 0.8333, 0.0, 0.2289], ["C", 0.6667, 0.1667, 0.2289], ["C", 0.8333, 0.5, 0.2289], ["C", 0.0, 0.8333, 0.2289], ["C", 0.0, 0.3333, 0.2289], ["H", 0.1667, 0.6667, 0.2518], ["H", 0.3333, 0.0, 0.2518], ["H", 0.1667, 0.1667, 0.2518], ["H", 0.3333, 0.5, 0.2518], ["H", 0.5, 0.8333, 0.2518], ["H", 0.5, 0.3333, 0.2518], ["H", 0.6667, 0.6667, 0.2518], ["H", 0.8333, 0.0, 0.2518], ["H", 0.6667, 0.1667, 0.2518], ["H", 0.8333, 0.5, 0.2518], ["H", 0.0, 0.8333, 0.2518], ["H", 0.0, 0.3333, 0.2518], ["Si", 0.584, 0.9433, 0.9439], ["Ta", 0.8844, 0.2276, 0.7576], ["O", 0.3578, 0.2342, 0.9616], ["Ta", 0.8698, 0.7038, 0.7004], ["O", 0.7861, 0.5238, 0.6762], ["O", 0.1506, 0.945, 0.9124], ["O", 0.2375, 0.7762, 0.6701], ["O", 0.9924, 0.9789, 0.9658], ["O", 0.0545, 0.73, 0.7118], ["O", 0.45, 0.3123, 0.8487], ["O", 0.3671, 0.9113, 0.7172], ["O", 0.0729, 0.4712, 0.7795], ["O", 0.2127, 0.0504, 0.8593], ["O", 0.5097, 0.5116, 0.6205], ["O", 0.045, 0.2944, 0.7322], ["O", 0.637, 0.0568, 0.6729], ["Si", 0.175, 0.4617, 0.8077], ["O", 0.79, 0.1392, 0.6216], ["O", 0.1807, 0.492, 0.6649], ["O", 0.3166, 0.6214, 0.8054], ["Si", 0.6552, 0.3312, 0.7924], ["O", 0.7249, 0.991, 0.8347], ["O", 0.034, 0.3809, 0.8291], ["O", 0.1909, 0.311, 0.87], ["Ta", 0.0004, 0.8148, 0.9363], ["O", 0.1737, 0.7465, 0.803], ["O", 0.1383, 0.8256, 0.9646], ["O", 0.3189, 0.4276, 0.9246], ["O", 0.718, 0.03, 0.9216], ["O", 0.8126, 0.6698, 0.6217], ["Ta", 0.6934, 0.8368, 0.7465], ["O", 0.7136, 0.7091, 0.6694], ["Ta", 0.3109, 0.1212, 0.7672], ["O", 0.9999, 0.9921, 0.6185], ["Si", 0.4535, 0.5935, 0.6974], ["O", 0.0284, 0.5052, 0.9629], ["O", 0.9047, 0.2039, 0.8727], ["O", 0.7677, 0.756, 0.7727], ["O", 0.4481, 0.8648, 0.9238], ["O", 0.0362, 0.1447, 0.9128], ["Si", 0.336, 0.0114, 0.6324], ["O", 0.7002, 0.3505, 0.9636], ["O", 0.5055, 0.2647, 0.7744], ["O", 0.2426, 0.3553, 0.8098], ["O", 0.5644, 0.6856, 0.7233], ["O", 0.763, 0.2988, 0.7712], ["O", 0.041, 0.3834, 0.9124], ["Si", 0.7923, 0.618, 0.7663], ["O", 0.8568, 0.8571, 0.9221], ["O", 0.9551, 0.6476, 0.7691], ["O", 0.707, 0.502, 0.7911], ["O", 0.4994, 0.8083, 0.8716], ["O", 0.5684, 0.4417, 0.9251], ["O", 0.4982, 0.5194, 0.9681], ["Ta", 0.1917, 0.5023, 0.9389], ["O", 0.1689, 0.3532, 0.9671], ["O", 0.1547, 0.251, 0.6847], ["Ta", 0.2473, 0.2249, 0.8392], ["Ta", 0.859, 0.8671, 0.646], ["Ta", 0.3803, 0.8249, 0.7919], ["O", 0.3247, 0.6571, 0.9654], ["O", 0.3237, 0.1446, 0.619], ["O", 0.8309, 0.6518, 0.9636], ["O", 0.4728, 0.9989, 0.6191], ["O", 0.3301, 0.6766, 0.6192], ["O", 0.8429, 0.8492, 0.7189], ["O", 0.3072, 0.4839, 0.7147], ["O", 0.1385, 0.3085, 0.6253], ["O", 0.6014, 0.0933, 0.8669], ["O", 0.9313, 0.2761, 0.6649], ["O", 0.175, 0.9554, 0.7439], ["O", 0.5387, 0.8299, 0.7694], ["Si", 0.7918, 0.1212, 0.6563], ["O", 0.3856, 0.9873, 0.7741], ["Si", 0.5748, 0.948, 0.8507], ["O", 0.7232, 0.3751, 0.894], ["O", 0.26, 0.2343, 0.7394], ["Si", 0.2701, 0.0044, 0.8867], ["Si", 0.0992, 0.3169, 0.6597], ["O", 0.1939, 0.853, 0.6201], ["Ta", 0.4397, 0.9092, 0.682], ["O", 0.4638, 0.9237, 0.825], ["Si", 0.0912, 0.6347, 0.7777], ["Ta", 0.5799, 0.2565, 0.8665], ["Ta", 0.91, 0.1672, 0.8333], ["Si", 0.1974, 0.8298, 0.731], ["O", 0.2967, 0.8705, 0.8797], ["O", 0.9868, 0.8372, 0.6684], ["O", 0.4256, 0.1513, 0.8937], ["Ta", 0.7519, 0.4704, 0.9308], ["O", 0.6905, 0.8398, 0.6203], ["O", 0.4535, 0.7344, 0.6812], ["O", 0.2145, 0.7149, 0.7519], ["O", 0.0079, 0.5332, 0.6208], ["O", 0.9232, 0.6376, 0.9159], ["O", 0.6601, 0.8655, 0.9638], ["Si", 0.0541, 0.2729, 0.8909], ["Ta", 0.6433, 0.5172, 0.6507], ["O", 0.6576, 0.2841, 0.8255], ["O", 0.2586, 0.6293, 0.9054], ["Ta", 0.1773, 0.6342, 0.6435], ["O", 0.2377, 0.1164, 0.8021], ["O", 0.8703, 0.1586, 0.9667], ["Ta", 0.885, 0.0363, 0.9372], ["O", 0.4888, 0.4868, 0.6774], ["O", 0.6563, 0.3701, 0.6237], ["O", 0.9188, 0.1607, 0.7897], ["O", 0.7652, 0.0471, 0.7405], ["O", 0.028, 0.0955, 0.8347], ["Si", 0.1961, 0.3108, 0.7186], ["O", 0.3759, 0.0374, 0.6653], ["Si", 0.4192, 0.392, 0.9445], ["O", 0.8493, 0.0133, 0.6658], ["O", 0.7594, 0.5769, 0.7328], ["O", 0.5332, 0.0258, 0.9658], ["Si", 0.3728, 0.7874, 0.8944]]}, "structure_after_r2scan": {"lattice_angstrom": [[9.228, 5.328, 0.0], [-9.228, 5.328, 0.0], [0.0, 0.0, 46.751]], "sites_fractional": [["Si", 0.9955, 0.5009, 0.5858], ["Si", 0.167, 0.8345, 0.5845], ["Si", 0.9986, 0.9984, 0.5847], ["Si", 0.1583, 0.3259, 0.5892], ["Si", 0.334, 0.6664, 0.5841], ["Si", 0.3305, 0.1649, 0.5847], ["Si", 0.4977, 0.5, 0.586], ["Si", 0.6693, 0.832, 0.5865], ["Si", 0.4965, 0.9988, 0.5847], ["Si", 0.661, 0.3367, 0.5887], ["Si", 0.8266, 0.6638, 0.5863], ["Si", 0.8228, 0.1596, 0.5876], ["C", 0.1652, 0.666, 0.5722], ["C", 0.331, 0.9993, 0.5708], ["C", 0.1647, 0.1672, 0.573], ["C", 0.3268, 0.4946, 0.574], ["C", 0.5015, 0.8335, 0.5729], ["C", 0.4964, 0.3325, 0.5728], ["C", 0.6635, 0.665, 0.5719], ["C", 0.8323, 0.0007, 0.5724], ["C", 0.6628, 0.1688, 0.5738], ["C", 0.8293, 0.4987, 0.5734], ["C", 0.9971, 0.8294, 0.5728], ["C", 0.9942, 0.3302, 0.5752], ["Si", 0.1662, 0.6666, 0.5319], ["Si", 0.333, 1.0, 0.5314], ["Si", 0.1665, 0.1676, 0.5324], ["Si", 0.3316, 0.4979, 0.5328], ["Si", 0.501, 0.8335, 0.5323], ["Si", 0.4999, 0.3332, 0.5325], ["Si", 0.6663, 0.6664, 0.5322], ["Si", 0.8329, 0.0002, 0.5324], ["Si", 0.6662, 0.1678, 0.5329], ["Si", 0.832, 0.4994, 0.5327], ["Si", 0.9991, 0.832, 0.5322], ["Si", 0.9989, 0.3322, 0.5333], ["C", 0.1667, 0.5, 0.519], ["C", 0.3333, 0.8333, 0.519], ["C", 0.1667, 1.0, 0.519], ["C", 0.3333, 0.3333, 0.519], ["C", 0.5, 0.6667, 0.519], ["C", 0.5, 0.1667, 0.519], ["C", 0.6667, 0.5, 0.519], ["C", 0.8333, 0.8333, 0.519], ["C", 0.6667, 1.0, 0.519], ["C", 0.8333, 0.3333, 0.519], ["C", 0.0, 0.6667, 0.519], ["C", 0.0, 0.1667, 0.519], ["Si", 0.1667, 0.5, 0.4785], ["Si", 0.3333, 0.8333, 0.4785], ["Si", 0.1667, 1.0, 0.4785], ["Si", 0.3333, 0.3333, 0.4785], ["Si", 0.5, 0.6667, 0.4785], ["Si", 0.5, 0.1667, 0.4785], ["Si", 0.6667, 0.5, 0.4785], ["Si", 0.8333, 0.8333, 0.4785], ["Si", 0.6667, 1.0, 0.4785], ["Si", 0.8333, 0.3333, 0.4785], ["Si", 0.0, 0.6667, 0.4785], ["Si", 0.0, 0.1667, 0.4785], ["C", 0.1667, 0.6667, 0.465], ["C", 0.3333, 0.0, 0.465], ["C", 0.1667, 0.1667, 0.465], ["C", 0.3333, 0.5, 0.465], ["C", 0.5, 0.8333, 0.465], ["C", 0.5, 0.3333, 0.465], ["C", 0.6667, 0.6667, 0.465], ["C", 0.8333, 0.0, 0.465], ["C", 0.6667, 0.1667, 0.465], ["C", 0.8333, 0.5, 0.465], ["C", 0.0, 0.8333, 0.465], ["C", 0.0, 0.3333, 0.465], ["Si", 0.1667, 0.6667, 0.4246], ["Si", 0.3333, 0.0, 0.4246], ["Si", 0.1667, 0.1667, 0.4246], ["Si", 0.3333, 0.5, 0.4246], ["Si", 0.5, 0.8333, 0.4246], ["Si", 0.5, 0.3333, 0.4246], ["Si", 0.6667, 0.6667, 0.4246], ["Si", 0.8333, 0.0, 0.4246], ["Si", 0.6667, 0.1667, 0.4246], ["Si", 0.8333, 0.5, 0.4246], ["Si", 0.0, 0.8333, 0.4246], ["Si", 0.0, 0.3333, 0.4246], ["C", 1.0, 0.5, 0.4113], ["C", 0.1667, 0.8333, 0.4113], ["C", 0.0, 0.0, 0.4113], ["C", 0.1667, 0.3333, 0.4113], ["C", 0.3333, 0.6667, 0.4113], ["C", 0.3333, 0.1667, 0.4113], ["C", 0.5, 0.5, 0.4113], ["C", 0.6667, 0.8333, 0.4113], ["C", 0.5, 1.0, 0.4113], ["C", 0.6667, 0.3333, 0.4113], ["C", 0.8333, 0.6667, 0.4113], ["C", 0.8333, 0.1667, 0.4113], ["Si", 1.0, 0.5, 0.3707], ["Si", 0.1667, 0.8333, 0.3707], ["Si", 0.0, 0.0, 0.3707], ["Si", 0.1667, 0.3333, 0.3707], ["Si", 0.3333, 0.6667, 0.3707], ["Si", 0.3333, 0.1667, 0.3707], ["Si", 0.5, 0.5, 0.3707], ["Si", 0.6667, 0.8333, 0.3707], ["Si", 0.5, 1.0, 0.3707], ["Si", 0.6667, 0.3333, 0.3707], ["Si", 0.8333, 0.6667, 0.3707], ["Si", 0.8333, 0.1667, 0.3707], ["C", 0.1667, 0.6667, 0.3573], ["C", 0.3333, 0.0, 0.3573], ["C", 0.1667, 0.1667, 0.3573], ["C", 0.3333, 0.5, 0.3573], ["C", 0.5, 0.8333, 0.3573], ["C", 0.5, 0.3333, 0.3573], ["C", 0.6667, 0.6667, 0.3573], ["C", 0.8333, 0.0, 0.3573], ["C", 0.6667, 0.1667, 0.3573], ["C", 0.8333, 0.5, 0.3573], ["C", 0.0, 0.8333, 0.3573], ["C", 0.0, 0.3333, 0.3573], ["H", 0.1667, 0.6667, 0.3344], ["H", 0.3333, 0.0, 0.3344], ["H", 0.1667, 0.1667, 0.3344], ["H", 0.3333, 0.5, 0.3344], ["H", 0.5, 0.8333, 0.3344], ["H", 0.5, 0.3333, 0.3344], ["H", 0.6667, 0.6667, 0.3344], ["H", 0.8333, 0.0, 0.3344], ["H", 0.6667, 0.1667, 0.3344], ["H", 0.8333, 0.5, 0.3344], ["H", 0.0, 0.8333, 0.3344], ["H", 0.0, 0.3333, 0.3344], ["Si", 0.0072, 0.5005, 0.9982], ["Si", 0.1645, 0.8322, 0.9994], ["Si", 0.0007, 0.9958, 0.0014], ["Si", 0.167, 0.3351, 0.0017], ["Si", 0.3326, 0.6646, 0.0002], ["Si", 0.34, 0.18, 0.9971], ["Si", 0.5017, 0.5043, 0.0024], ["Si", 0.6655, 0.8372, 0.0], ["Si", 0.5052, 0.0044, 0.0001], ["Si", 0.6755, 0.3355, 0.9997], ["Si", 0.8332, 0.6632, 0.9996], ["Si", 0.8429, 0.167, 0.0008], ["C", 0.1686, 0.6687, 0.0131], ["C", 0.3353, 0.0057, 0.0103], ["C", 0.1689, 0.1666, 0.0126], ["C", 0.3344, 0.5008, 0.0151], ["C", 0.499, 0.8341, 0.0133], ["C", 0.507, 0.3367, 0.013], ["C", 0.67, 0.6715, 0.0129], ["C", 0.8347, 0.9977, 0.0142], ["C", 0.6729, 0.1687, 0.0131], ["C", 0.839, 0.5008, 0.0128], ["C", 0.9993, 0.8302, 0.014], ["C", 0.0018, 0.3355, 0.0144], ["Si", 0.1665, 0.6666, 0.0535], ["Si", 0.3333, 0.0014, 0.0527], ["Si", 0.1674, 0.1665, 0.0535], ["Si", 0.333, 0.5003, 0.0545], ["Si", 0.4994, 0.833, 0.0537], ["Si", 0.5011, 0.3331, 0.0536], ["Si", 0.6678, 0.6683, 0.0537], ["Si", 0.8332, 0.9992, 0.0542], ["Si", 0.6682, 0.1675, 0.0537], ["Si", 0.8349, 0.5001, 0.0534], ["Si", 0.9994, 0.832, 0.054], ["Si", 0.9999, 0.3341, 0.0541], ["C", 0.1667, 0.5, 0.0672], ["C", 0.3333, 0.8333, 0.0672], ["C", 0.1667, 1.0, 0.0672], ["C", 0.3333, 0.3333, 0.0672], ["C", 0.5, 0.6667, 0.0672], ["C", 0.5, 0.1667, 0.0672], ["C", 0.6667, 0.5, 0.0672], ["C", 0.8333, 0.8333, 0.0672], ["C", 0.6667, 1.0, 0.0672], ["C", 0.8333, 0.3333, 0.0672], ["C", 0.0, 0.6667, 0.0672], ["C", 0.0, 0.1667, 0.0672], ["Si", 0.1667, 0.5, 0.1077], ["Si", 0.3333, 0.8333, 0.1077], ["Si", 0.1667, 1.0, 0.1077], ["Si", 0.3333, 0.3333, 0.1077], ["Si", 0.5, 0.6667, 0.1077], ["Si", 0.5, 0.1667, 0.1077], ["Si", 0.6667, 0.5, 0.1077], ["Si", 0.8333, 0.8333, 0.1077], ["Si", 0.6667, 1.0, 0.1077], ["Si", 0.8333, 0.3333, 0.1077], ["Si", 0.0, 0.6667, 0.1077], ["Si", 0.0, 0.1667, 0.1077], ["C", 0.1667, 0.6667, 0.1212], ["C", 0.3333, 0.0, 0.1212], ["C", 0.1667, 0.1667, 0.1212], ["C", 0.3333, 0.5, 0.1212], ["C", 0.5, 0.8333, 0.1212], ["C", 0.5, 0.3333, 0.1212], ["C", 0.6667, 0.6667, 0.1212], ["C", 0.8333, 0.0, 0.1212], ["C", 0.6667, 0.1667, 0.1212], ["C", 0.8333, 0.5, 0.1212], ["C", 0.0, 0.8333, 0.1212], ["C", 0.0, 0.3333, 0.1212], ["Si", 0.1667, 0.6667, 0.1616], ["Si", 0.3333, 0.0, 0.1616], ["Si", 0.1667, 0.1667, 0.1616], ["Si", 0.3333, 0.5, 0.1616], ["Si", 0.5, 0.8333, 0.1616], ["Si", 0.5, 0.3333, 0.1616], ["Si", 0.6667, 0.6667, 0.1616], ["Si", 0.8333, 0.0, 0.1616], ["Si", 0.6667, 0.1667, 0.1616], ["Si", 0.8333, 0.5, 0.1616], ["Si", 0.0, 0.8333, 0.1616], ["Si", 0.0, 0.3333, 0.1616], ["C", 1.0, 0.5, 0.1749], ["C", 0.1667, 0.8333, 0.1749], ["C", 0.0, 0.0, 0.1749], ["C", 0.1667, 0.3333, 0.1749], ["C", 0.3333, 0.6667, 0.1749], ["C", 0.3333, 0.1667, 0.1749], ["C", 0.5, 0.5, 0.1749], ["C", 0.6667, 0.8333, 0.1749], ["C", 0.5, 1.0, 0.1749], ["C", 0.6667, 0.3333, 0.1749], ["C", 0.8333, 0.6667, 0.1749], ["C", 0.8333, 0.1667, 0.1749], ["Si", 1.0, 0.5, 0.2154], ["Si", 0.1667, 0.8333, 0.2154], ["Si", 0.0, 0.0, 0.2154], ["Si", 0.1667, 0.3333, 0.2154], ["Si", 0.3333, 0.6667, 0.2154], ["Si", 0.3333, 0.1667, 0.2154], ["Si", 0.5, 0.5, 0.2154], ["Si", 0.6667, 0.8333, 0.2154], ["Si", 0.5, 1.0, 0.2154], ["Si", 0.6667, 0.3333, 0.2154], ["Si", 0.8333, 0.6667, 0.2154], ["Si", 0.8333, 0.1667, 0.2154], ["C", 0.1667, 0.6667, 0.2289], ["C", 0.3333, 0.0, 0.2289], ["C", 0.1667, 0.1667, 0.2289], ["C", 0.3333, 0.5, 0.2289], ["C", 0.5, 0.8333, 0.2289], ["C", 0.5, 0.3333, 0.2289], ["C", 0.6667, 0.6667, 0.2289], ["C", 0.8333, 0.0, 0.2289], ["C", 0.6667, 0.1667, 0.2289], ["C", 0.8333, 0.5, 0.2289], ["C", 0.0, 0.8333, 0.2289], ["C", 0.0, 0.3333, 0.2289], ["H", 0.1667, 0.6667, 0.2518], ["H", 0.3333, 0.0, 0.2518], ["H", 0.1667, 0.1667, 0.2518], ["H", 0.3333, 0.5, 0.2518], ["H", 0.5, 0.8333, 0.2518], ["H", 0.5, 0.3333, 0.2518], ["H", 0.6667, 0.6667, 0.2518], ["H", 0.8333, 0.0, 0.2518], ["H", 0.6667, 0.1667, 0.2518], ["H", 0.8333, 0.5, 0.2518], ["H", 0.0, 0.8333, 0.2518], ["H", 0.0, 0.3333, 0.2518], ["Si", 0.5829, 0.935, 0.944], ["Ta", 0.8861, 0.2063, 0.7574], ["O", 0.3584, 0.2276, 0.9622], ["Ta", 0.8684, 0.686, 0.6994], ["O", 0.7831, 0.5088, 0.6754], ["O", 0.1473, 0.9266, 0.9121], ["O", 0.2394, 0.7648, 0.6702], ["O", 0.9891, 0.9724, 0.9661], ["O", 0.0526, 0.7087, 0.7112], ["O", 0.4472, 0.2862, 0.8481], ["O", 0.3645, 0.8964, 0.7176], ["O", 0.071, 0.4462, 0.7788], ["O", 0.2098, 0.0268, 0.8587], ["O", 0.5076, 0.5059, 0.6205], ["O", 0.0472, 0.2698, 0.7323], ["O", 0.6372, 0.0491, 0.6731], ["Si", 0.1731, 0.4375, 0.807], ["O", 0.7907, 0.1343, 0.6219], ["O", 0.1814, 0.484, 0.6652], ["O", 0.3158, 0.5962, 0.8048], ["Si", 0.6543, 0.3071, 0.792], ["O", 0.7255, 0.9673, 0.8356], ["O", 0.0336, 0.3592, 0.8288], ["O", 0.1932, 0.2904, 0.8697], ["Ta", 0.9939, 0.8034, 0.9366], ["O", 0.1715, 0.7187, 0.8028], ["O", 0.1346, 0.8196, 0.9649], ["O", 0.3175, 0.418, 0.925], ["O", 0.7177, 0.0264, 0.9222], ["O", 0.8125, 0.6633, 0.6217], ["Ta", 0.6946, 0.815, 0.7464], ["O", 0.7142, 0.6973, 0.6694], ["Ta", 0.3075, 0.0979, 0.7666], ["O", 0.0005, 0.9872, 0.6191], ["Si", 0.4521, 0.5785, 0.6975], ["O", 0.0256, 0.4963, 0.9631], ["O", 0.9082, 0.1847, 0.8726], ["O", 0.7668, 0.7333, 0.7729], ["O", 0.4495, 0.8498, 0.9237], ["O", 0.0428, 0.1351, 0.9137], ["Si", 0.3361, 0.0064, 0.6328], ["O", 0.6974, 0.3421, 0.964], ["O", 0.5026, 0.2363, 0.7746], ["O", 0.2399, 0.3308, 0.8093], ["O", 0.5648, 0.6628, 0.7235], ["O", 0.7629, 0.2744, 0.7715], ["O", 0.041, 0.3683, 0.912], ["Si", 0.7903, 0.5949, 0.7657], ["O", 0.854, 0.8509, 0.9226], ["O", 0.9521, 0.6225, 0.7693], ["O", 0.7023, 0.4769, 0.79], ["O", 0.5002, 0.7873, 0.8723], ["O", 0.5671, 0.4309, 0.9249], ["O", 0.4984, 0.5118, 0.968], ["Ta", 0.188, 0.4912, 0.9394], ["O", 0.1672, 0.3445, 0.9675], ["O", 0.1574, 0.2396, 0.6835], ["Ta", 0.2452, 0.2009, 0.8386], ["Ta", 0.8588, 0.8578, 0.6459], ["Ta", 0.3791, 0.7996, 0.7913], ["O", 0.3216, 0.6478, 0.9655], ["O", 0.3258, 0.1411, 0.6197], ["O", 0.8306, 0.6483, 0.9642], ["O", 0.4733, 0.9951, 0.6195], ["O", 0.3327, 0.6694, 0.6196], ["O", 0.8433, 0.8299, 0.7192], ["O", 0.3068, 0.4664, 0.7149], ["O", 0.1388, 0.3042, 0.6249], ["O", 0.5978, 0.0697, 0.8665], ["O", 0.9327, 0.2653, 0.6656], ["O", 0.1673, 0.9279, 0.745], ["O", 0.5364, 0.8053, 0.7692], ["Si", 0.7919, 0.1121, 0.6564], ["O", 0.3807, 0.9617, 0.7746], ["Si", 0.5735, 0.924, 0.8506], ["O", 0.7186, 0.3519, 0.8947], ["O", 0.2628, 0.2131, 0.7378], ["Si", 0.2671, 0.9831, 0.8864], ["Si", 0.1008, 0.3091, 0.6593], ["O", 0.1943, 0.8486, 0.6204], ["Ta", 0.4392, 0.8983, 0.6822], ["O", 0.4617, 0.8945, 0.8249], ["Si", 0.0889, 0.6101, 0.7771], ["Ta", 0.5783, 0.2339, 0.8663], ["Ta", 0.9085, 0.1457, 0.8331], ["Si", 0.1938, 0.807, 0.7307], ["O", 0.2961, 0.851, 0.8796], ["O", 0.9864, 0.8266, 0.6687], ["O", 0.4233, 0.1294, 0.8934], ["Ta", 0.7484, 0.4543, 0.9302], ["O", 0.6915, 0.8343, 0.6206], ["O", 0.4535, 0.7229, 0.6827], ["O", 0.2113, 0.6911, 0.7512], ["O", 0.0064, 0.5253, 0.6211], ["O", 0.9165, 0.6248, 0.9162], ["O", 0.6589, 0.8594, 0.9643], ["Si", 0.0583, 0.259, 0.8907], ["Ta", 0.6415, 0.5068, 0.6496], ["O", 0.6584, 0.2626, 0.8253], ["O", 0.256, 0.6143, 0.9056], ["Ta", 0.1776, 0.6248, 0.6431], ["O", 0.2331, 0.0925, 0.8014], ["O", 0.8704, 0.1545, 0.9668], ["Ta", 0.8855, 0.0323, 0.9373], ["O", 0.488, 0.4746, 0.677], ["O", 0.6555, 0.3619, 0.6233], ["O", 0.9207, 0.1384, 0.7894], ["O", 0.7643, 0.025, 0.7411], ["O", 0.025, 0.0724, 0.8349], ["Si", 0.198, 0.292, 0.7177], ["O", 0.3724, 0.0253, 0.666], ["Si", 0.4191, 0.3839, 0.9447], ["O", 0.8456, 0.001, 0.6662], ["O", 0.761, 0.5573, 0.732], ["O", 0.5293, 0.0165, 0.9655], ["Si", 0.3734, 0.7702, 0.8945]]}, "definitions": "The barrier for holes is the channel's valence edge less the insulator's, and that for electrons is the insulator's conduction edge less the channel's. By our own rule, the glass's valence edge passes over one filled level for every 20 anions, which in oxides usually puts it 0.2 to 0.7 eV under the highest, and with nitrogen can put it further. Its conduction edge passes over up to as many empty levels that are spread over fewer than ten atoms.", "run_times": ["r²SCAN and HSE06 on the channel's crystal (8 atoms): 8 s on 16 vCPUs (Intel Xeon).", "melt, quench and vibrations of the glass with PET-MAD, 6 runs (104 atoms): 1,718 to 2,191 s each on 4 vCPUs (AMD EPYC).", "r²SCAN relaxation of the glass in the DFT code, 6 runs (104 atoms): 182 to 539 s each on 16 vCPUs (AMD EPYC, Intel Xeon).", "levels of the glass in the DFT code, once with HSE06 and twice with dielectric-dependent PBE0, 6 runs (104 atoms): 229 to 577 s each on 16 vCPUs (AMD EPYC, Intel Xeon).", "melt and quench of the insulator on the channel with PET-MAD, 10 runs (284 atoms): 776 to 1,643 s each on 16 vCPUs (AMD EPYC).", "r²SCAN relaxation of the stack in the DFT code, 10 runs (380 atoms): 164 to 353 s each on 16 vCPUs (AMD EPYC, Intel Xeon)."]}